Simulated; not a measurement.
{"formula": "Li2AgPdF6", "space_group": "P1", "property": "effective masses", "method": {"name": "r²SCAN without spin–orbit coupling or phonons, as the bare bands' conductivity masses, averaged over each edge's carriers at 300 K", "program": "The DFT code and BoltzTraP2 26.3.1"}, "notes": ["A carrier's mass is the harmonic mean over directions.", "The distance to the next band is the least at one k-point, among the states within 0.1 eV of the edge.", "The moments are held in their order, which a real crystal may have lost at 300 K. Another order, even of nearly the same energy, can halve or double a heavy mass.", "The remaining notes are on the crystal's structure and ground state.", "r²SCAN can choose the wrong magnetic order, or give one to a crystal that really has none."], "caution": "Some of these results are doubtful; see the notes after them.", "structure": {"cell": {"a": 5.215, "b": 5.359, "c": 5.6, "alpha": 90.45, "beta": 65.09, "gamma": 62.92}, "sites": [["Li", "1a", 0, 0, 0], ["Li", "1a", 0.0119, 0.4227, 0.4681], ["Ag", "1a", 0.4573, 0.2436, 0.8289], ["Pd", "1a", 0.4427, 0.747, 0.359], ["F", "1a", 0.2476, 0.5363, 0.5814], ["F", "1a", 0.2642, 0.7035, 0.1232], ["F", "1a", 0.6043, 0.9868, 0.1481], ["F", "1a", 0.6081, 0.7782, 0.6086], ["F", "1a", 0.9325, 0.3371, 0.1776], ["F", "1a", 1.0006, 0.1394, 0.663]], "relaxed_in": "r²SCAN", "starting_structure": "a calculated one from the Alexandria database"}, "values": {"electron_mass_mₑ": 4.9, "electron_masses_by_direction_mₑ": {"at 16° from [01−1]": 3.0, "at 9° from [111]": 4.5, "at 21° from the normal to the bc plane": 19}, "electron_density_of_states_mass_mₑ": 5.2, "effective_density_of_conduction_states_at_300_K_per_cm3": 3e+20, "distance_to_the_next_conduction_band_of_its_spin_eV": 0.16, "hole_mass_mₑ": 4.5, "hole_masses_by_direction_mₑ": {"at 21° from [1−1−1]": 2.5, "at 10° from [111]": 6.9, "at 6° from [01−1]": 7.9}, "hole_density_of_states_mass_mₑ": 4.6, "effective_density_of_valence_states_at_300_K_per_cm3": 2.5e+20, "distance_to_the_next_valence_band_of_its_spin_eV": 0.16}, "ground_state": {"method": "r²SCAN", "program": "dft", "energy_above_hull_meV_per_atom": 47, "magnetic_order": "antiferromagnetic", "kind_of_order_is_decided_in_this_method": false}, "notes_on_the_results": {"notes": ["The gap of these bands, 0.88 eV, is well under HSE06's, 2.28, so their edges may be other states than the real ones, or have other shapes.", "The magnetic cell is twice as large as the crystal's primitive cell. That folds the bands, so the next band can be the same one, brought from another wavevector.", "The remaining notes are on the crystal's structure and ground state.", "The magnetic order is undecided, since the lowest states are too close to rank with confidence.", "The gap depends on the order: in r²SCAN and on the same k-points, another state, with a net moment of 1.0 μB per formula unit, has a gap that is 0.06 eV narrower.", "Without a U, the gap in r²SCAN of a compound with moments on an open d shell can be several times too narrow."], "on_the_method": {"known_error": "We have no test on magnets or on bands as narrow as its electrons' and holes', whose masses depend strongly on the functional, and whose real carriers often hop as small polarons."}}, "run_times": {"this_property": ["r²SCAN single point with band energies, 4 runs (20 atoms, 168 k-points, spin-polarised): from 56 s (bands at 320 k-points) to 2.6 min (bands at 304 k-points) on 16 vCPUs, summing to 7.3 min.", "BoltzTraP2, band interpolation and Boltzmann transport (20 atoms, 12 bands, 378 irreducible k-points): 11 s on 4 vCPUs (Intel Xeon).", "Together these used 2.0 vCPU-hours."]}}